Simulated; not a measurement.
{"formula": "La5Si2BO13", "space_group": "Pm", "property": "surface energy and band edges", "of": {"face": "(1 1 0)", "terminations": ["La, with 3 O at 0.43 Å beneath it as cut", "La, with 3 O at 0.38 Å beneath it as cut"]}, "method": {"name": "r²SCAN on a slab, with HSE06 for the band edges that are marked so", "program": "dft", "known_error": "We haven't tested such a face's values against measurement."}, "notes": ["The cut parts a slightly buckled plane of atoms, and a face that ends in the whole plane can have very different values.", "The cut breaks 17.1 La–O (2.43 to 2.90 Å), 1.0 B–O (1.52 Å) and 1.0 Si–O (1.63 Å) bonds per nm², for the two new faces together.", "The slab's two sides differ, so its energy and stress are their means, and any pair of numbers is in the order of the terminations.", "The slab is bare and stoichiometric. A learned potential (PET-OMat) chose its cut and starting positions, from which r²SCAN relaxed it, with its middle held. A reconstruction may have been missed.", "The remaining notes are on the crystal's structure and ground state.", "The gap in r²SCAN is typically 20 to 30% too narrow, by our tests."], "caution": "Some of these results are doubtful; see the notes after them.", "values": {"mean_surface_energy_J_per_m2": 1.23, "ionisation_energy_eV": null, "electron_affinity_eV": null, "mean_tensile_surface_stress_averaged_over_directions_N_per_m": -0.8, "outer_atoms_move_out_from_slab_middle_A": [{"La": -0.3}, {"La": -0.3}]}, "structure": {"cell": {"a": 9.532, "b": 7.235, "c": 9.552, "beta": 119.79}, "sites": [["La", "1a", 0, 0, 0], ["La", "1a", 0.2045, 0, 0.7482], ["La", "1a", 0.4925, 0, 0.242], ["La", "1b", 0.2357, 0.5, 0.2309], ["La", "1b", 0.4816, 0.5, 0.9836], ["La", "1b", 0.987, 0.5, 0.7752], ["La", "2c", 0.5872, 0.2482, 0.6713], ["La", "2c", 0.9033, 0.2518, 0.3283], ["Si", "1a", 0.2735, 0, 0.4053], ["Si", "1a", 0.6016, 0, 0.9648], ["Si", "1b", 0.2077, 0.5, 0.5978], ["Si", "1b", 0.6444, 0.5, 0.3704], ["B", "1a", 0.8347, 0, 0.6261], ["B", "1b", 0.8706, 0.5, 0.0316], ["O", "1a", 0.0781, 0, 0.3267], ["O", "1a", 0.2437, 0, 0.005], ["O", "1a", 0.3679, 0, 0.6011], ["O", "1a", 0.6533, 0, 0.5385], ["O", "1a", 0.7064, 0, 0.8729], ["O", "1a", 0.7216, 0, 0.1587], ["O", "1a", 0.8981, 0, 0.5121], ["O", "1b", 0.1116, 0.5, 0.4014], ["O", "1b", 0.2424, 0.5, 0.9933], ["O", "1b", 0.4021, 0.5, 0.6736], ["O", "1b", 0.5701, 0.5, 0.4895], ["O", "1b", 0.7567, 0.5, 0.8525], ["O", "1b", 0.7804, 0.5, 0.123], ["O", "1b", 0.8406, 0.5, 0.4707], ["O", "2c", 0.1453, 0.318, 0.651], ["O", "2c", 0.3331, 0.1821, 0.348], ["O", "2c", 0.4879, 0.182, 0.906], ["O", "2c", 0.5901, 0.319, 0.2537], ["O", "2c", 0.8906, 0.1686, 0.7346], ["O", "2c", 0.9766, 0.3308, 0.0794]], "relaxed_in": "r²SCAN", "starting_structure": "a calculated one from the Materials Project", "slab": {"atoms": 126, "thickness_A": 16.3, "surface_cell": {"a": 9.55, "b": 11.97, "gamma": 66.7}}}, "ground_state": {"method": "r²SCAN", "program": "dft", "energy_above_hull_meV_per_atom": 5, "magnetic_order": "none"}, "notes_on_the_results": {"notes": ["Once relaxed, the slab seems to have an electric field inside, which tilts its levels from one face to the other. So its levels are unreliable, and aren't given as values.", "Another cut of this face, which the learned potential puts about as low or lower, wasn't calculated to the end or failed a check."]}, "run_times": {"this_property": ["The learned potential PET-OMat, first guess at the structure, which DFT may not use (42 atoms): 21 s on 4 vCPUs (AMD EPYC).", "The learned potential PET-OMat, screening and relaxations of candidate slabs, 5 runs (at most 128 atoms): from 2.0 min (1 face) to 9.7 min (12 faces) on 16 vCPUs, summing to 20 min.", "r²SCAN single point, 28 runs: from 14 s (42 atoms, 3×3×3 k-mesh) to 8.4 min (126 atoms, 30 k-points, cell with vacuum) on 16 vCPUs, summing to 66 min.", "r²SCAN relaxation in a fixed cell, 4 runs (4 k-points, cell with vacuum): from 63 s (84 atoms, 6 steps) to 2.5 min (126 atoms, 8 steps) on 16 vCPUs (AMD EPYC), summing to 6.9 min.", "r²SCAN single point with band energies, 3 runs: from 17 s (42 atoms, 20 k-points, bands at 1 k-point) to 3.8 min (126 atoms, 6 k-points, bands at 14 k-points, cell with vacuum) on 16 vCPUs, summing to 7.1 min.", "r²SCAN single point with band energies (42 atoms, 12 k-points, bands at 1 k-point): 35 s on 4 vCPUs (AMD EPYC).", "HSE06 single point with band energies (42 atoms, 12 k-points, bands at 1 k-point): 16 s on 32 vCPUs (AMD EPYC).", "HSE06 single point, 2 runs (84 atoms, 4 k-points, cell with vacuum): 3.2 to 3.4 min each on 16 vCPUs (AMD EPYC).", "Together these used 29 vCPU-hours.", "These runs were for 7 cuts of its faces together."]}}